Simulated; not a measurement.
{"formula": "VCoGa2", "space_group": "P4/mmm", "property": "relaxed structure and formation energy", "method": {"name": "r²SCAN", "program": "dft", "known_error": "On magnetic metals in our tests, it missed measured formation enthalpies by 0.08 eV per atom and volumes by 2% on average. Its competing phases and elements may have used any of our builds. Put on one zero, their energies agreed within 0.13 meV per atom in nine of ten, but about one magnetic run in fifty ended in another state."}, "notes": ["A learned potential took the relaxation's first steps, and DFT finished it. No distortion of lower symmetry was looked for, except any that an order of spins or orbitals brings, so the crystal may be unstable against one.", "The hull is built from a list of measured and predicted phases of these elements, in the same method. Most of those were relaxed by a learned potential and then loosely by DFT, which in a few left the potential's cell as it was.", "In our tests the cohesive energies of 22 transition metals missed by 0.4 eV per atom on average, and a compound carries its elements' errors in proportion.", "The states at the Fermi level are averaged over about 0.1 eV.", "The formation energy is relative to bcc V, ferromagnetic fcc Co (lower in r²SCAN than its usual form) and α-Ga.", "Our list of phases has no other structure of this formula, so none was compared.", "r²SCAN puts the magnetic metals Cr, Fe and Co too low in energy beside many of their compounds, so one that has been made can seem unstable, most of all where that element is among its competing phases. In our tests, the formation energies of CoSb, Co₂P, Zr₂Co, HfCo₂, FeGe, FeSi and Cr₃Si lay about 0.1 to 0.2 eV per atom above measured ones, but those of Pt's alloys with Cr or Fe (CrPt₃, FePt, FePt₃ and Fe₃Pt) lay about as far below.", "r²SCAN can give a metal moments that are too large, or that the real one lacks, and can choose the wrong order."], "caution": "Some of these results are doubtful; see the notes after them.", "structure": {"cell": {"a": 2.784, "c": 6.588}, "sites": [["V", "1a", 0, 0, 0], ["Co", "1b", 0, 0, 0.5], ["Ga", "2h", 0.5, 0.5, 0.2766]], "relaxed_in": "r²SCAN", "before_relaxation": {"source": "a calculated one from the Alexandria database", "space_group": "P4/mmm", "cell": {"a": 2.794, "c": 6.685}, "sites": [["V", "1a", 0, 0, 0], ["Co", "1b", 0, 0, 0.5], ["Ga", "2h", 0.5, 0.5, 0.2755]]}}, "values": {"formation_energy_eV_per_atom": -0.191, "energy_above_hull_meV_per_atom": 113, "cohesive_energy_eV_per_atom": 3.96, "band_gap_eV": 0.0, "states_at_fermi_level_per_eV_per_atom": 0.41, "unenhanced_sommerfeld_coefficient_mJ_per_K2_per_mol_of_atoms": 0.98, "density_g_per_cm3": 8.11, "volume_Å3_per_atom": 12.76, "magnetic_order": "antiferromagnetic", "kind_of_order_is_decided_in_this_method": true, "net_moment_μB_per_formula_unit": 0.0, "dimensions_of_bonding": 3, "is_polar": false, "nearest_neighbours_Å": {"Co–Ga": 2.46, "V–Ga": 2.68}, "neighbours": {"V": "8 Ga at 2.68 Å and 4 V at 2.78 Å [cuboctahedron]", "Co": "8 Ga at 2.46 Å and 4 Co at 2.78 Å [distorted cuboctahedron]", "Ga": "4 Co at 2.46 Å, 4 V at 2.68 Å and 4 Ga at 2.78 Å"}, "shortest_distances_of_other_pairs_Å": {"V–Co": 3.29}, "lowest_mixture_of_other_formulas": [{"formula": "V2Ga5", "space_group": "P4/mbm", "share_of_atoms": 0.477, "formation_energy_eV_per_atom": -0.305, "structure_is_from": "the Materials Project"}, {"formula": "Co2VGa", "space_group": "Fm-3m", "share_of_atoms": 0.455, "formation_energy_eV_per_atom": -0.318, "structure_is_from": "the Materials Project"}, {"formula": "CoGa2", "space_group": "P4/mmm", "share_of_atoms": 0.068, "formation_energy_eV_per_atom": -0.204, "structure_is_by_analogy": true}], "energy_above_that_mixture_meV_per_atom": 113}, "notes_on_the_results": {"notes": ["In its magnetic order, a distortion strains the crystal by up to 0.7%, which is averaged out in the structure that is given."]}, "run_times": {"relaxation_and_ground_state": ["The learned potential PET-OMat, first guess at the structure, which DFT may not use (4 atoms): 7 s on 4 vCPUs (AMD EPYC).", "r²SCAN single point, 10 runs: from 6 s (4 atoms, 600 k-points, light settings) to 17 s (8 atoms, 300 k-points, spin-polarised, light settings) on 4 vCPUs (AMD EPYC), summing to 1.8 min.", "r²SCAN single point, 6 runs (spin-polarised): from 16 s (16 atoms, 200 k-points, light settings) to 68 s (16 atoms, 1,152 k-points) on 16 vCPUs (AMD EPYC), summing to 2.7 min.", "r²SCAN relaxation (4 atoms, 726 k-points, spin-polarised, 5 steps): 17 s on 4 vCPUs (AMD EPYC).", "r²SCAN relaxation, 5 runs (spin-polarised): from 11 s (8 atoms, 360 k-points, 5 steps) to 27 s (16 atoms, 180 k-points, 6 steps) on 16 vCPUs (AMD EPYC), summing to 96 s.", "r²SCAN single point, 2 runs (8 atoms, spin-polarised, light settings): 42 s (400 k-points) and 1.8 min (300 k-points) on 4 vCPUs (AMD EPYC).", "r²SCAN single point with band energies (8 atoms, 2,304 k-points, bands at 370 k-points, spin-polarised): 39 s on 16 vCPUs (AMD EPYC).", "Together these used 98 vCPU-minutes."]}}